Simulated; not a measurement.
{"formula": "EuCuO2", "space_group": "R-3m", "property": "Bader charges", "method": {"name": "r²SCAN+U (U = 3 eV on Cu), with Bader's analysis of the density", "program": "our DFT code", "known_error": "In our tests on over 100 crystals, our DFT code's and VASP's mean charges of an element differed by 0.01 e in the median, and by about 0.3 e at most, in perchlorates, where our DFT code's match a calculation with all the electrons."}, "notes": ["A Bader charge is not an oxidation state: in a salt it's usually smaller, and in an alloy it also counts how the atoms share the space.", "Our own script averages the atoms' charges, and gives any maximum of the density on a bond between two like atoms of a non-metal or metalloid to those atoms.", "Electrons between the atoms, as in an electride, count as an atom's unless the density has a maximum there.", "The remaining notes are on the crystal's structure and ground state.", "r²SCAN can make the volume of a compound of divalent Eu 5% too small. It also binds trivalent Eu too weakly, by about 0.6 eV for each Eu atom beyond its usual error, in our test against measurement.", "r²SCAN+U can choose the wrong magnetic order, or give one to a crystal that really has none."], "caution": "The crystal's structure or ground state is in some doubt; see the notes after the results.", "structure": {"cell": {"a": 3.651, "c": 16.978}, "sites": [["Eu", "3a", 0, 0, 0], ["Cu", "3b", 0, 0, 0.5], ["O", "6c", 0, 0, 0.3934]], "relaxed_in": "r²SCAN+U (U = 3 eV on Cu)", "starting_structure": "a measured one from the Crystallography Open Database"}, "values": {"mean_charges_e": {"Eu": 2.05, "Cu": 0.54, "O": -1.29}, "mean_basin_volumes_Å3": {"Eu": 15.8, "Cu": 20.4, "O": 14.6}}, "ground_state": {"method": "r²SCAN+U", "program": "our DFT code", "energy_above_hull_meV_per_atom": 0, "magnetic_order": "ferromagnetic", "kind_of_order_is_decided_in_this_method": false}, "notes_on_the_results": {"notes": ["The remaining notes are on the crystal's structure and ground state.", "Its Eu has a moment of about 6 μB, which marks it as trivalent, or nearly so. The real trivalent ion has no moment in its ground state, since its orbital moment, which is left out here, cancels its spin. r²SCAN+U also puts its one empty majority-spin 4f level at or just above the Fermi level, which closes any real gap or makes it far too narrow.", "The magnetic order is undecided, since the lowest states are too close to rank with confidence.", "The gap depends on the order: in r²SCAN+U and on the same k-points, another state, with opposed spins and no net moment, has a gap of 0.28 eV.", "r²SCAN puts europium's filled 4f states too high, which often closes a gap, and then makes its magnetic order unreliable. In that functional the crystal's electrons nearly fill whole bands, so the real one may well be a semiconductor."]}, "run_times": {"this_property": ["Our DFT code, r²SCAN+U single point with Bader charges (4 atoms, 4,000 k-points, spin-polarised): 38 s on 16 vCPUs (AMD EPYC)."]}}